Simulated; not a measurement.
{"formula": "RhPtP", "space_group": "F-43m", "property": "band gap", "method": {"name": "HSE06, without phonons or spin–orbit coupling", "program": "dft", "known_error": "In our tests HSE06 closed several narrow gaps, of up to 0.3 eV, and an optical one of 0.75 eV. A zero can also be false where the real crystal has a lower symmetry."}, "caution": "The crystal's structure or ground state is in some doubt; see the notes after the results.", "structure": {"cell": {"a": 5.598}, "sites": [["Rh", "4a", 0, 0, 0], ["Pt", "4b", 0.5, 0.5, 0.5], ["P", "4c", 0.25, 0.25, 0.25]], "relaxed_in": "r²SCAN", "starting_structure": "a calculated one from the Alexandria database"}, "values": {"band_gap_eV": 0.0, "band_gap_with_spin_orbit_eV": null}, "ground_state": {"method": "r²SCAN", "program": "dft", "energy_above_hull_meV_per_atom": 72, "band_gap_eV": 0.0, "band_gap_with_spin_orbit_eV": 0.0, "magnetic_order": "none"}, "notes_on_the_results": {"notes": ["HSE06 with spin–orbit coupling wasn't run, since so plain a metal would have no gap with it either.", "The remaining notes are on the crystal's structure and ground state.", "Spin–orbit coupling takes the ground state's density of states at the Fermi level from 0.70 to 0.50 per eV per atom. So large a change may come from a sharp peak, and is then unreliable."]}, "run_times": {"this_property": ["HSE06 single point with band energies (3 atoms, 7×7×7 k-mesh, bands at 3 k-points): 8 s on 16 vCPUs (AMD EPYC)."]}}